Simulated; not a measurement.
{"formula": "CoRuAl2", "space_group": "P4/mmm", "property": "Mössbauer parameters", "of": {"nucleus": "99Ru"}, "method": {"name": "r²SCAN", "program": "dft", "known_error": "In our tests its isomer shifts missed 11 measured ones by 0.06 mm/s on average, of a range of 1.9."}, "notes": ["The parameters are for atoms at rest. Velocities are for the γ ray of 89.4 keV. The coupling is eQVzz, for the excited level's tabulated quadrupole moment Q of +231 mb (Stone, IAEA, INDC(NDS)-0833, 2021).", "The hyperfine field rests on the calculated magnetic order, leaves out its orbital and dipolar parts, which can be as large, and isn't given as a value. In our tests on two oxides, with parallel spins, it was 0.9 and 2.9 times the measured one.", "The isomer shift is against Ru metal, from the density at the nucleus by a straight line that is fitted to the measured shifts of 11 sites. Four of those are complex ions, which we calculated in salts of our own choice. We haven't compared this nucleus's calculated couplings with measured ones.", "The gradients are those of the magnetic state, whose order, uneven filling of the orbitals or slight distortion can give a site a gradient or an asymmetry that the structure's symmetry forbids.", "Where the asymmetry is near 1, the signs and Vzz's axis say little.", "The remaining notes are on the crystal's structure and ground state.", "r²SCAN puts the magnetic metals Cr, Fe and Co too low in energy beside many of their compounds, so one that has been made can seem unstable, most of all where that element is among its competing phases."], "caution": "The crystal's structure or ground state is in some doubt; see the notes after the results.", "structure": {"cell": {"a": 2.928, "c": 5.797}, "sites": [["Co", "1a", 0, 0, 0], ["Ru", "1b", 0, 0, 0.5], ["Al", "2h", 0.5, 0.5, 0.2423]], "relaxed_in": "r²SCAN", "starting_structure": "a calculated one from the Open Quantum Materials Database"}, "values": {"sites": {"Ru": {"isomer_shift_mm_per_s": -0.36, "quadrupole_coupling_mm_per_s": -0.08, "Vzz_1e21_V_per_m2": -1.09, "asymmetry": 0.93, "Vzz_axis": "at right angles to c", "contact_hyperfine_field_T": null}}}, "ground_state": {"method": "r²SCAN", "program": "dft", "energy_above_hull_meV_per_atom": 27, "magnetic_order": "antiferromagnetic"}, "notes_on_the_results": {"notes": ["At Ru the calculation gives a contact hyperfine field of zero.", "By Löwdin's projections, Ru's d orbitals hold 7.66 electrons, and dxy + dx²−y² − (dxz + dyz)/2 − dz² is +0.03, with z along the axis of Vzz. These counts move charge from anions to cations, so they compare only between sites with like neighbours, and to about 0.03 electron. A positive imbalance makes Vzz more positive, but uneven p orbitals, which aren't counted, often outweigh it.", "The remaining notes are on the crystal's structure and ground state.", "The crystal lies 27 meV per atom above another structure of this formula, one from the Materials Project in space group Fm-3m.", "DFT often gives a metal weak moments that the real one lacks, so this one's may not be real.", "In its magnetic order, a distortion strains the crystal by up to 0.7%, which is averaged out in the structure that is given."]}, "run_times": {"this_property": ["r²SCAN single point with electric field gradients, 2 runs (8 atoms, spin-polarised): 36 s (1,792 k-points) and 3.0 min (3,800 k-points) on 16 vCPUs.", "r²SCAN single point (8 atoms, 2,048 k-points, spin-polarised): 2.0 min on 16 vCPUs (Intel Xeon).", "Together these used 90 vCPU-minutes."]}}